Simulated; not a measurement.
{"formula": "Os2MnAl", "space_group": "Fm-3m", "property": "relaxed structure and formation energy", "method": {"name": "r²SCAN", "program": "our DFT code", "known_error": "On magnetic metals in our tests, it missed measured formation enthalpies by 0.08 eV per atom and volumes by 2% on average. Its competing phases and elements may have used any of our builds. Put on one zero, their energies agreed within 0.13 meV per atom in nine of ten, but about one magnetic run in fifty ended in another state."}, "notes": ["A learned potential took the relaxation's first steps, and DFT finished it. No distortion of lower symmetry was looked for, except any that an order of spins or orbitals brings, so the crystal may be unstable against one.", "The values with spin–orbit coupling rest on a further run, with no atom moved and the spins started along c. All the others leave it out. In our tests on six compounds, our DFT code and VASP differed by 0.01 eV per atom on average in the coupling's effect on the formation energy.", "The hull is built from a list of measured and predicted phases of these elements, in the same method. Most of those were relaxed by a learned potential and then loosely by DFT, which in a few left the potential's cell as it was.", "In our tests the cohesive energies of 22 transition metals missed by 0.4 eV per atom on average, and a compound carries its elements' errors in proportion.", "The states at the Fermi level are averaged over about 0.1 eV.", "The formation energy is relative to hcp Os, antiferromagnetic δ-Mn (lower in r²SCAN than its usual form) and fcc Al.", "Our list of phases has no other structure of this formula, so none was compared.", "The relaxed crystal is itself among the listed phases, one from the Materials Project.", "r²SCAN can give a metal moments that are too large, or that the real one lacks, and can choose the wrong order."], "caution": "Some of these results are doubtful; see the notes after them.", "values": {"formation_energy_eV_per_atom": -0.327, "energy_above_hull_meV_per_atom": 0, "cohesive_energy_eV_per_atom": 6.09, "band_gap_eV": 0.0, "states_at_fermi_level_per_eV_per_atom": 0.36, "unenhanced_sommerfeld_coefficient_mJ_per_K2_per_mol_of_atoms": 0.85, "density_g_per_cm3": 14.48, "volume_Å3_per_atom": 13.26, "magnetic_order": "antiferromagnetic", "kind_of_order_is_decided_in_this_method": true, "net_moment_μB_per_formula_unit": 0.0, "formation_energy_with_spin_orbit_eV_per_atom": -0.31, "band_gap_with_spin_orbit_eV": 0.0, "states_at_fermi_level_with_spin_orbit_per_eV_per_atom": 0.4, "dimensions_of_bonding": 3, "is_polar": false, "nearest_neighbours_Å": {"Os–Al": 2.58, "Os–Mn": 2.58}, "neighbours": {"Os": "4 Al at 2.58 Å, 4 Mn at 2.58 Å and 6 Os at 2.98 Å", "Mn": "8 Os at 2.58 Å and 6 Al at 2.98 Å", "Al": "8 Os at 2.58 Å and 6 Mn at 2.98 Å"}, "lowest_mixture_of_other_formulas": [{"formula": "Mn3Os2", "space_group": "P4_132", "share_of_atoms": 0.417, "formation_energy_eV_per_atom": -0.129, "structure_is_from": "our own calculations"}, {"formula": "OsAl2", "space_group": "I4/mmm", "share_of_atoms": 0.375, "formation_energy_eV_per_atom": -0.632, "structure_is_from": "the Materials Project"}, {"formula": "Os", "share_of_atoms": 0.208}], "energy_above_that_mixture_meV_per_atom": -36}, "structure": {"cell": {"a": 5.964}, "sites": [["Os", "8c", 0.25, 0.25, 0.25], ["Mn", "4a", 0, 0, 0], ["Al", "4b", 0.5, 0.5, 0.5]], "relaxed_in": "r²SCAN", "before_relaxation": {"source": "a calculated one from the Open Quantum Materials Database", "space_group": "Fm-3m", "cell": {"a": 5.99}, "sites": [["Os", "8c", 0.25, 0.25, 0.25], ["Mn", "4a", 0, 0, 0], ["Al", "4b", 0.5, 0.5, 0.5]]}}, "notes_on_the_results": {"notes": ["In its magnetic order, a distortion strains the crystal by up to 0.2%, which is averaged out in the structure that is given."]}, "run_times": {"relaxation_and_ground_state": ["The learned potential PET-OMat, first guess at the structure, which DFT may not use (4 atoms): 7 s on 4 vCPUs (AMD EPYC).", "Our DFT code, r²SCAN single point, 11 runs: from 7 s (4 atoms, 6×6×6 k-mesh, spin-polarised) to 43 s (16 atoms, 216 k-points, spin-polarised, light settings) on 4 vCPUs (Intel Xeon), summing to 3.0 min.", "Our DFT code, r²SCAN relaxation (4 atoms, 9×9×9 k-mesh, spin-polarised, 4 steps): 11 s on 4 vCPUs (Intel Xeon).", "Our DFT code, r²SCAN relaxation, 2 runs (spin-polarised, 4 steps): 8 s (8 atoms, 392 k-points) and 12 s (4 atoms, 16×16×16 k-mesh) on 16 vCPUs (Intel Xeon).", "Our DFT code, r²SCAN single point (4 atoms, 8×8×8 k-mesh, spin-polarised, light settings): 11 s on 4 vCPUs (Intel Xeon).", "Our DFT code, r²SCAN single point with band energies (8 atoms, 864 k-points, bands at 213 k-points, spin-polarised): 8 s on 16 vCPUs (AMD EPYC).", "Our DFT code, r²SCAN single point with density of states (8 atoms, 196 k-points, 1,568-point k-mesh for the density of states, spin-polarised): 13 s on 16 vCPUs (Intel Xeon).", "Our DFT code, r²SCAN+SOC single point with density of states (8 atoms, 196 k-points, 1,568-point k-mesh for the density of states): 55 s on 16 vCPUs (Intel Xeon).", "Together these used 39 vCPU-minutes."]}}